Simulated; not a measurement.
{"material": "amorphous SiO₂/largely crystalline HfO₂ with an oxide layer of 50% Mg and 50% Sr, at 10.9×10¹⁴ cations/cm²", "family": "thinner and thicker dipole layers between amorphous silica and largely crystalline hafnia", "design": {"dopant": "Mg", "codopant": "Sr", "share": 50, "cations": 12}, "added_cations_1e14_per_cm2": {"Mg": 5.44, "Sr": 5.44}, "method": "Learned potentials made this structure. NEP89 quenched the two films, and PET-MAD relaxed them, and then, with every mass set to 25 u, melted the middle of the stack at 5000 K, held it at 3200 K for 4.5 ps, cooled it to 1400 K in 9 ps and then to 100 K, and relaxed it. r²SCAN at 500 eV (PAW, Γ point, dipole correction) then relaxed it for up to 12 steps, towards 0.12 eV/Å. Atoms tagged 0 stayed where the potentials put them, and those tagged 2 moved as one body. The undoped stacks' and crystalline oxides' values were calculated beforehand in the DFT code, with the same PAW files. A threshold shift is the vacuum step of a blank, which is the same stack with a layer of HfO₂, less this stack's. The blank's layer has as many cations as this one. What HSE06 adds to the blank is taken from a blank with eight. No cell was tested for whether bonds still join the silica to the hafnia.", "check_against_measurements": "At this dose the method failed its check. With La, Al and Y, mean shifts from the blank were 0.37 V off, where predicting no shift gives 0.29, though the three came out in the measured order. From the stack with no layer, which wasn't the check's zero, they were 0.20 V off. The measured values were interpolated or scaled from other doses, and the other elements and quantities are unchecked at this one. Measured with Mg alone, in other stacks: −0.2 V (Ritzenthaler et al., ICICDT 2015) and −0.5 V (Sato et al., VLSI Symposium 2008), both at unknown doses. Measured with Sr alone, in other stacks: the most negative of five caps of unknown dose (Kirsch et al., Applied Physics Letters, 2008), whose shifts were 0.25 to 0.6 V in size (Sivasubramani et al., VLSI Symposium 2007).", "limits": "There is no silicon channel, gate metal or fixed charge, and the layer was put at the interface by hand. The potentials have no explicit long-range electrostatics. PET-MAD's energies favour large dipoles more than r²SCAN's do, so it probably exaggerates differences between layers. The slab's free faces can set its gap. The melt's height is fixed by an assumed volume for each oxide, which the added thickness mostly repeats.", "note": "This is one small glass. Its step scatters from glass to glass by 0.6 to 1.2 V, depending on the layer, so only the mean of many is a prediction. A state's shares are as the DFT code divides it among the atoms, and another division would give other shares.", "zero_of_the_shifts": "The blank only adds HfO₂ to HfO₂, which should shift nothing, yet its vacuum step lies 0.41 ± 0.05 V from that of the stack with no layer, for an unknown cause. So the zero of these shifts is unsure by about that much, and those from the blank were mostly more negative than the measured ones.", "threshold_shift_of_all_cells_V": {"mean": -1.234, "standard_error": 0.091, "cells": 128, "mean_from_the_stack_with_no_layer": -0.824}, "r2SCAN": {"vacuum_step_hafnia_less_silica_eV": 0.915, "slab_gap_eV": 3.235, "highest_filled_state_shares": {"O": 0.93, "Si": 0.01, "Hf": 0.0, "Sr": 0.04, "Mg": 0.02}, "lowest_empty_state_shares": {"O": 0.68, "Si": 0.2, "Hf": 0.0, "Sr": 0.05, "Mg": 0.07}, "threshold_shift_V": -2.792, "largest_force_left_eV_per_angstrom": 0.071, "dopants": {"Mg": {"effective_coordination_number": 4.07, "oxygen_bond_angstrom": 2.003, "share_of_its_oxygens_on_Si": 0.5, "share_of_its_oxygens_on_Hf": 0.41}, "Sr": {"effective_coordination_number": 4.7, "oxygen_bond_angstrom": 2.489, "share_of_its_oxygens_on_Si": 0.42, "share_of_its_oxygens_on_Hf": 0.5}}, "Si_O_Si_bridges": 43, "oxygens_on_one_Si": 10, "O_O_bonds": 0}, "structure_from_the_learned_potentials": {"cell_angstrom": [10.5, 10.5, 30.0], "elements": "O O O O O O Si O O O O Si O Si O O O O O O Si Si O O O Si O O Si Si O O Si O O O Si Si O O O Si O Si O Si O O O O O Si Si Si O O Si Si O Si O Si O Si O O O Si O O O Si O O O Hf O O O Hf Hf Hf O O O Hf Hf O O O O O O O O O O O Hf O O Hf O Hf O Hf O O Hf Hf O O Hf O O Hf Hf Hf O O O O O Hf Hf Hf O O O O O O Hf O O O Hf Hf O O Hf Hf O O O Sr Sr O Mg O Sr Mg Mg Mg Mg Sr O O O O O Sr O O O Sr O Mg", "tags": "100011010110110101000100011010111101001101001011100110001101101100100010121122221211212212122221111112212112212121122112222121111212211211122212111111111111111111111111", "positions_angstrom": [[10.236, 7.884, 16.194], [0.661, 9.747, 8.422], [6.392, 0.08, 6.157], [7.056, 6.276, 8.047], [9.108, 1.359, 12.126], [6.683, 4.522, 10.088], [3.548, 4.322, 8.668], [9.202, 1.62, 18.808], [1.014, 5.761, 5.799], [2.186, 8.737, 10.464], [0.311, 5.342, 16.915], [2.032, 4.522, 6.098], [7.708, 4.877, 12.697], [6.507, 9.288, 10.198], [0.21, 8.219, 6.304], [8.576, 2.088, 9.698], [8.786, 9.761, 7.146], [3.64, 5.273, 9.973], [6.623, 9.384, 8.571], [3.448, 2.837, 9.316], [7.683, 5.137, 8.978], [3.386, 9.845, 10.559], [4.848, 4.446, 7.699], [6.923, 8.059, 6.221], [3.56, 4.6, 5.446], [10.228, 6.454, 9.774], [5.103, 4.476, 12.125], [0.083, 6.417, 8.21], [0.719, 9.317, 9.978], [8.781, 2.547, 8.171], [9.303, 6.024, 14.578], [2.462, 4.326, 12.232], [3.754, 10.266, 13.64], [3.318, 0.007, 12.019], [0.452, 0.403, 6.043], [10.349, 4.467, 12.871], [10.4, 6.648, 6.6], [6.131, 1.59, 6.724], [0.656, 2.756, 11.079], [0.757, 5.529, 10.66], [1.228, 3.154, 5.649], [0.882, 4.243, 11.671], [7.602, 1.926, 7.283], [0.953, 1.858, 6.61], [10.3, 8.003, 10.312], [5.069, 4.354, 6.092], [8.762, 5.867, 9.972], [4.845, 9.164, 10.454], [7.084, 0.194, 10.759], [2.431, 1.623, 7.219], [10.278, 2.245, 7.664], [0.225, 1.368, 11.908], [7.905, 1.532, 11.066], [3.51, 1.493, 8.412], [5.62, 2.829, 5.772], [5.017, 1.381, 7.878], [8.966, 4.592, 13.776], [6.636, 4.155, 11.688], [8.871, 6.285, 6.114], [3.754, 5.239, 11.608], [10.265, 9.24, 13.525], [7.275, 6.494, 6.455], [6.86, 2.56, 11.74], [0.038, 6.393, 15.677], [2.263, 4.556, 7.71], [8.531, 4.134, 8.039], [6.931, 8.135, 11.228], [10.399, 9.663, 6.976], [6.222, 5.468, 5.7], [3.064, 0.186, 9.221], [7.376, 9.377, 16.154], [7.186, 9.444, 7.036], [9.199, 4.349, 18.791], [3.997, 10.31, 24.542], [3.951, 0.18, 17.072], [9.266, 8.195, 20.466], [9.233, 2.663, 22.54], [7.493, 7.87, 24.496], [7.499, 10.312, 24.544], [5.744, 3.911, 24.124], [5.741, 3.003, 20.325], [7.496, 1.252, 23.019], [7.481, 4.026, 20.613], [7.533, 1.507, 20.883], [3.995, 2.617, 24.491], [0.482, 0.29, 19.043], [3.999, 6.497, 23.018], [9.246, 0.133, 22.73], [2.066, 6.944, 18.89], [3.994, 5.06, 24.55], [2.229, 9.616, 18.876], [2.239, 2.657, 22.539], [0.499, 5.057, 24.554], [9.241, 7.911, 22.539], [5.748, 0.134, 22.727], [3.966, 4.048, 20.53], [7.538, 6.512, 17.217], [3.79, 6.086, 17.055], [2.247, 2.961, 20.345], [7.507, 6.783, 20.8], [0.487, 4.066, 20.59], [5.749, 9.162, 24.116], [5.742, 2.66, 22.536], [3.976, 5.593, 19.04], [7.494, 5.062, 24.554], [9.211, 2.975, 20.391], [3.91, 6.772, 20.853], [0.489, 2.615, 24.495], [9.243, 3.912, 24.129], [5.74, 8.205, 20.468], [5.748, 5.381, 22.734], [4.002, 1.534, 20.788], [7.496, 6.5, 23.024], [4.006, 9.301, 20.608], [5.84, 9.574, 18.844], [2.25, 9.159, 24.117], [0.5, 6.494, 23.022], [7.511, 0.274, 19.303], [2.19, 4.383, 18.699], [2.255, 7.906, 22.532], [7.489, 2.618, 24.497], [4.003, 7.868, 24.49], [9.248, 5.384, 22.742], [2.216, 8.198, 20.442], [3.996, 1.248, 23.017], [0.45, 5.563, 19.156], [0.481, 6.776, 20.918], [7.521, 9.337, 20.73], [0.498, 1.509, 20.765], [0.505, 7.865, 24.489], [5.883, 1.586, 18.807], [2.248, 5.379, 22.732], [9.247, 9.163, 24.122], [2.238, 1.652, 18.78], [0.451, 9.346, 20.575], [0.497, 10.306, 24.548], [7.465, 5.627, 18.997], [4.062, 0.245, 19.121], [5.622, 6.915, 18.986], [2.244, 0.131, 22.728], [0.495, 1.247, 23.021], [2.245, 3.91, 24.124], [2.51, 9.529, 14.401], [5.749, 7.909, 22.532], [5.066, 9.289, 13.653], [2.166, 8.424, 16.748], [8.242, 8.505, 13.981], [5.748, 4.416, 18.776], [2.542, 2.564, 13.946], [3.758, 6.725, 12.183], [10.023, 2.957, 16.716], [0.687, 10.434, 14.681], [5.191, 8.014, 12.159], [2.316, 4.945, 16.434], [8.672, 8.209, 17.284], [5.922, 0.808, 15.947], [4.005, 1.253, 14.23], [0.742, 0.471, 16.728], [1.508, 6.373, 14.983], [1.012, 1.44, 13.311], [9.383, 6.95, 18.922], [5.629, 7.731, 16.751], [0.477, 0.132, 10.866], [9.167, 9.58, 18.742], [2.149, 3.112, 15.751], [1.458, 7.719, 12.941], [8.735, 3.403, 14.773], [2.472, 1.47, 16.786]]}, "structure_after_r2SCAN": {"cell_angstrom": [10.5, 10.5, 30.0], "elements": "O O O O O O Si O O O O Si O Si O O O O O O Si Si O O O Si O O Si Si O O Si O O O Si Si O O O Si O Si O Si O O O O O Si Si Si O O Si Si O Si O Si O Si O O O Si O O O Si O O O Hf O O O Hf Hf Hf O O O Hf Hf O O O O O O O O O O O Hf O O Hf O Hf O Hf O O Hf Hf O O Hf O O Hf Hf Hf O O O O O Hf Hf Hf O O O O O O Hf O O O Hf Hf O O Hf Hf O O O Sr Sr O Mg O Sr Mg Mg Mg Mg Sr O O O O O Sr O O O Sr O Mg", "tags": "100011010110110101000100011010111101001101001011100110001101101100100010121122221211212212122221111112212112212121122112222121111212211211122212111111111111111111111111", "positions_angstrom": [[10.177, 7.968, 15.788], [0.661, 9.747, 8.422], [6.392, 0.08, 6.157], [7.056, 6.276, 8.047], [9.065, 1.365, 12.074], [6.623, 4.492, 10.002], [3.548, 4.322, 8.668], [9.083, 1.704, 18.385], [1.014, 5.761, 5.799], [2.157, 8.698, 10.384], [0.196, 5.406, 16.554], [2.032, 4.522, 6.098], [7.552, 4.907, 12.54], [6.473, 9.243, 10.19], [0.21, 8.219, 6.304], [8.53, 2.045, 9.668], [8.786, 9.761, 7.146], [3.586, 5.303, 9.938], [6.623, 9.384, 8.571], [3.448, 2.837, 9.316], [7.683, 5.137, 8.978], [3.377, 9.783, 10.498], [4.848, 4.446, 7.699], [6.923, 8.059, 6.221], [3.56, 4.6, 5.446], [10.203, 6.461, 9.766], [4.979, 4.366, 12.028], [0.083, 6.417, 8.21], [0.687, 9.312, 9.964], [8.781, 2.547, 8.171], [9.191, 6.084, 14.27], [2.372, 4.268, 12.152], [3.718, 10.26, 13.54], [3.308, -0.025, 11.918], [0.452, 0.403, 6.043], [10.179, 4.367, 12.712], [10.4, 6.648, 6.6], [6.131, 1.59, 6.724], [0.578, 2.758, 10.921], [0.74, 5.548, 10.632], [1.228, 3.154, 5.649], [0.791, 4.214, 11.59], [7.602, 1.926, 7.283], [0.953, 1.858, 6.61], [10.245, 8.012, 10.281], [5.069, 4.354, 6.092], [8.742, 5.862, 9.979], [4.815, 9.063, 10.378], [7.038, 0.143, 10.771], [2.431, 1.623, 7.219], [10.278, 2.245, 7.664], [0.176, 1.384, 11.803], [7.85, 1.5, 11.034], [3.51, 1.493, 8.412], [5.62, 2.829, 5.772], [5.017, 1.381, 7.878], [8.804, 4.618, 13.603], [6.517, 4.104, 11.592], [8.871, 6.285, 6.114], [3.66, 5.199, 11.574], [10.217, 9.343, 13.182], [7.275, 6.494, 6.455], [6.772, 2.517, 11.66], [-0.055, 6.448, 15.333], [2.263, 4.556, 7.71], [8.531, 4.134, 8.039], [6.906, 8.086, 11.204], [10.399, 9.663, 6.976], [6.222, 5.468, 5.7], [3.064, 0.186, 9.221], [7.37, 9.547, 15.806], [7.186, 9.444, 7.036], [9.075, 4.438, 18.367], [3.87, 10.415, 24.096], [3.862, 0.211, 16.682], [9.151, 8.281, 20.038], [9.106, 2.768, 22.094], [7.366, 7.975, 24.05], [7.372, 10.418, 24.098], [5.617, 4.016, 23.678], [5.627, 3.095, 19.88], [7.369, 1.358, 22.573], [7.344, 4.142, 20.159], [7.395, 1.623, 20.433], [3.868, 2.722, 24.045], [0.369, 0.368, 18.659], [3.872, 6.602, 22.572], [9.119, 0.238, 22.284], [1.94, 7.026, 18.478], [3.866, 5.166, 24.104], [2.121, 9.704, 18.479], [2.112, 2.762, 22.093], [0.372, 5.162, 24.108], [9.114, 8.016, 22.092], [5.621, 0.239, 22.281], [3.857, 4.153, 20.091], [7.426, 6.636, 16.756], [3.666, 6.225, 16.633], [2.136, 3.063, 19.919], [7.389, 6.885, 20.339], [0.366, 4.156, 20.165], [5.622, 9.267, 23.67], [5.615, 2.766, 22.09], [3.878, 5.69, 18.622], [7.367, 5.167, 24.108], [9.075, 3.075, 19.962], [3.799, 6.87, 20.402], [0.362, 2.72, 24.048], [9.116, 4.017, 23.682], [5.639, 8.291, 20.032], [5.621, 5.486, 22.288], [3.903, 1.641, 20.35], [7.369, 6.606, 22.578], [3.904, 9.391, 20.187], [5.741, 9.66, 18.417], [2.123, 9.264, 23.671], [0.373, 6.6, 22.575], [7.409, 0.353, 18.887], [2.078, 4.471, 18.269], [2.128, 8.011, 22.086], [7.362, 2.724, 24.051], [3.876, 7.973, 24.044], [9.12, 5.49, 22.296], [2.104, 8.29, 20.024], [3.869, 1.353, 22.57], [0.328, 5.649, 18.758], [0.352, 6.876, 20.479], [7.409, 9.436, 20.311], [0.374, 1.613, 20.332], [0.378, 7.97, 24.042], [5.78, 1.677, 18.341], [2.121, 5.484, 22.285], [9.12, 9.269, 23.676], [2.142, 1.733, 18.38], [0.337, 9.435, 20.165], [0.37, 10.411, 24.101], [7.341, 5.725, 18.538], [3.952, 0.324, 18.726], [5.513, 7.009, 18.533], [2.117, 0.236, 22.282], [0.368, 1.352, 22.575], [2.118, 4.016, 23.678], [2.42, 9.566, 14.223], [5.622, 8.015, 22.086], [4.984, 9.222, 13.577], [2.13, 8.418, 16.442], [8.2, 8.586, 13.716], [5.625, 4.503, 18.312], [2.574, 2.595, 13.694], [3.705, 6.669, 12.166], [9.989, 2.984, 16.398], [0.575, 10.45, 14.476], [5.155, 7.925, 12.137], [2.224, 4.994, 16.093], [8.607, 8.302, 16.905], [5.904, 1.001, 15.737], [4.013, 1.272, 14.022], [0.616, 0.56, 16.4], [1.397, 6.356, 14.61], [1.009, 1.485, 13.16], [9.268, 7.038, 18.48], [5.534, 7.913, 16.324], [0.448, 0.162, 10.764], [9.067, 9.664, 18.345], [2.1, 3.163, 15.442], [1.403, 7.793, 12.752], [8.515, 3.453, 14.606], [2.384, 1.5, 16.43]]}, "run_times": ["melt and quench of 2 cells with the learned potential PET-MAD, 64 runs (168 atoms): 3,238 to 5,884 s each on 4 vCPUs (AMD EPYC, Intel Xeon).", "r²SCAN relaxation, 128 runs (168 atoms): 125 to 979 s each on 16 vCPUs (AMD EPYC, Intel Xeon).", "HSE06 single point, 4 runs (168 atoms): 448 to 914 s each on 16 vCPUs (AMD EPYC, Intel Xeon)."]}